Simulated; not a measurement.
{"material": "amorphous Zr₅₃Ti₄₇ oxide", "nominal_atomic_percent": {"O": 66.67, "Ti": 15.67, "Zr": 17.67}, "how_its_cells_were_made": "The learned potential PET-MAD-S 1.6 cooled 6 melts of about 102 atoms (starting temperature 3300 to 4000 K) at 73 to 89 K/ps, with its pressure corrected to DFT's, to 45% of their starting temperature, and then to 300 K in a few ps. VASP, in r²SCAN+rVV10 without spin, then relaxed each glass's atoms and volume at 0 K. Springs kept the hot anions from pairing. So fast a quench leaves more disorder than a real glass has, and the composition may really crystallise or unmix.", "cell": "Number 1 of 6. One cell's values scatter about the glass's.", "atoms_in_the_cell": {"O": 68, "Ti": 16, "Zr": 18}, "structure": {"method": "A learned potential's quench, last relaxed in r²SCAN+rVV10 by our DFT code.", "cubic_cell_side_angstrom": 10.789, "positions_angstrom": {"O": [[2.05, 7.37, 5.83], [4.9, 3.21, 6.54], [9.88, 6.13, 0.71], [5.92, 10.51, 7.39], [5.11, 2.19, 1.7], [2.64, 8.36, 8.17], [1.48, 3.34, 2.83], [1.17, 1.83, 7.23], [10.19, 6.04, 3.42], [7.74, 0.91, 1.73], [9.67, 8.03, 8.15], [3.38, 1.98, 9.15], [7.04, 3.37, 0.66], [2.46, 2.38, 5.03], [0.44, 10.15, 8.65], [7.95, 1.2, 5.04], [9.42, 9.01, 0.99], [7.05, 6.72, 7.24], [0.85, 4.81, 5.48], [3.31, 8.01, 1.42], [9.67, 3.59, 4.01], [8.07, 8.84, 6.05], [9.81, 2.52, 1.45], [4.03, 10.64, 10.29], [0.76, 8.11, 3.02], [5.26, 8.55, 5.93], [7.17, 3.12, 3.48], [3.07, 9.73, 4.58], [6.59, 9.48, 1.04], [2.56, 2.18, 1.0], [7.63, 9.38, 9.01], [4.04, 5.46, 5.8], [4.78, 6.58, 7.92], [9.8, 2.83, 7.82], [0.77, 1.77, 10.0], [0.96, 6.31, 8.15], [0.32, 9.89, 5.95], [2.51, 4.29, 7.66], [9.09, 0.31, 7.42], [6.72, 9.68, 3.69], [10.46, 7.38, 5.77], [9.39, 5.28, 7.34], [9.35, 10.51, 3.41], [7.21, 2.14, 7.45], [8.34, 7.87, 2.9], [7.79, 5.7, 9.71], [6.72, 1.15, 10.01], [4.04, 10.78, 2.24], [1.76, 0.6, 3.21], [9.23, 0.65, 9.9], [4.64, 3.6, 3.74], [4.99, 8.42, 9.68], [5.81, 6.27, 3.94], [8.87, 3.42, 10.02], [7.16, 4.34, 5.87], [4.57, 5.14, 1.69], [2.8, 6.5, 10.21], [0.57, 7.99, 10.2], [10.68, 1.53, 4.76], [0.48, 4.38, 9.73], [3.26, 0.32, 6.69], [4.96, 1.02, 4.67], [1.5, 5.25, 1.06], [1.88, 10.12, 0.55], [7.52, 5.28, 2.07], [6.07, 4.35, 8.43], [2.67, 6.14, 3.34], [8.22, 6.56, 5.06]], "Ti": [[10.6, 1.17, 8.37], [0.75, 3.26, 4.44], [5.69, 5.17, 6.97], [4.5, 10.28, 5.61], [0.85, 6.71, 4.48], [7.93, 9.63, 2.24], [8.26, 1.87, 0.18], [8.34, 4.95, 0.32], [0.91, 6.22, 10.18], [5.97, 3.81, 2.05], [3.1, 6.14, 1.39], [8.86, 7.0, 6.79], [9.95, 7.42, 2.09], [2.47, 1.02, 10.4], [7.3, 0.48, 8.31], [4.24, 5.39, 4.01]], "Zr": [[1.65, 0.45, 5.28], [2.35, 9.59, 2.46], [9.59, 9.33, 9.78], [6.02, 8.4, 8.05], [3.45, 1.91, 3.0], [3.25, 2.41, 7.27], [8.26, 5.0, 3.92], [0.45, 4.27, 7.63], [6.37, 2.44, 5.4], [6.77, 7.96, 4.63], [9.14, 10.39, 5.49], [8.05, 3.96, 8.19], [3.1, 8.67, 10.15], [2.94, 6.34, 7.35], [0.78, 3.27, 0.74], [0.76, 8.42, 7.37], [8.97, 1.75, 3.29], [5.5, 0.3, 0.77]]}}, "density": {"method": "The volume that VASP's r²SCAN+rVV10 gave after the learned potential's quench.", "known_error": "It was 4% from the measured density (root mean square) in 45 oxide glasses and dense films.", "g_per_cm3": 4.62}, "thermal_conductivity": {"method": "Calculated by the harmonic theory of Allen and Feldman, in r²SCAN+rVV10 without spin, by our plane-wave PAW DFT code. That relaxed the cell's atoms again at its volume, to 0.003 eV/Å, and found its force constants by perturbation theory, at 500 eV and Γ. They were interpolated to 4×4×4 wavevectors, with the long-ranged forces of the Born charges. A mode's diffusivity sums its couplings to the others by the heat flux, and we gave that sum's delta function a Gaussian's standard deviation of 1.2 meV, which is four spacings of the lower half of the modes. The modes have Bose–Einstein statistics, and the structure is frozen at every temperature. Anharmonicity, the long free paths of sound waves, any electrons' heat and a film's interfaces are left out.", "known_error": "It usually reads low, and it failed its check on films. For about 55 bulk oxide glasses at room temperature, it gave a median 0.8 of the measured value, and 0.65 to 1.1 for eight in ten. About a quarter of those were measured as diffusivities, which we multiplied by our own heat capacities. For 19 oxide and nitride films the median was 0.8 too, but that range was 0.5 to 1.6, and it predicted the changes between one laboratory's films no better than assuming none. In–Zn and In–Ga–Zn oxides read 0.45 to 0.75, and no oxide of Hf or Zr could be checked. Other temperatures are nearly unchecked, and the cold values can be much lower still, as Si₃N₄'s was at 100 K.", "at_300_k_w_per_m_k": 0.987, "along_x_y_and_z_at_300_k_w_per_m_k": [0.968, 1.0, 0.989], "by_temperature_w_per_m_k": {"100 K": 0.452, "150 K": 0.656, "200 K": 0.805, "250 K": 0.912, "300 K": 0.987, "400 K": 1.08, "500 K": 1.13, "600 K": 1.17}}, "dielectric_response": {"method": "Perturbation theory in r²SCAN+rVV10 by our DFT code, on a shifted 2×2×2 mesh, with the ions' part from the harmonic modes at Γ. One soft mode can dominate that part in a cell.", "known_error": "These weren't themselves checked against measurements. In 356 oxide cells both constants were a median 2% above those of a method in VASP, whose static constant erred by about 25% against measured oxides. That one was 1.6 to 1.8 times too high for five of nine films with much La or Zr, and only 0.4 to 0.6 of the four highest measured constants, those of Nb₂O₅, SrTa₂O₆, LaLuO₃ and a bismuth borate.", "electronic_dielectric_constant": 4.94, "static_dielectric_constant": 26.8, "mean_born_charges_e": {"O": -2.59, "Ti": 4.99, "Zr": 5.34}}, "run_times": ["r²SCAN+rVV10 relaxation, perturbation theory with a field and Allen–Feldman sums in our DFT code (102 atoms): 591 s on 16 vCPUs (AMD EPYC)."]}